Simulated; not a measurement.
{"formula": "Ca16Mg12Al", "space_group": "Cm", "property": "electric field gradients and quadrupole couplings", "method": {"name": "r²SCAN", "program": "dft", "known_error": "In our tests on 74 crystals, 83 quadrupole couplings of various elements lay typically 10% from the measured ones, and within 25% four times in five, though small ones can be far off."}, "notes": ["The gradients are for atoms at rest. Vzz is the tensor's principal value of largest size. A coupling is the size of eQVzz/h, for the isotope's tabulated quadrupole moment Q (Stone, IAEA, INDC(NDS)-0833, 2021). A site's number counts its element's sites in the structure's order."], "caution": "Some of these results are doubtful; see the notes after them.", "values": {"sites": {"Ca1": {"Vzz_1e21_V_per_m2": -1.29, "asymmetry": 0.96, "isotope": "43Ca", "quadrupole_coupling_size_MHz": 1.27, "highest_NQR_line_MHz": 0.246}, "Ca2": {"Vzz_1e21_V_per_m2": -0.25, "asymmetry": 0.37, "isotope": "43Ca", "quadrupole_coupling_size_MHz": 0.243, "highest_NQR_line_MHz": 0.051}, "Ca3": {"Vzz_1e21_V_per_m2": 0.8, "asymmetry": 0.77, "isotope": "43Ca", "quadrupole_coupling_size_MHz": 0.785, "highest_NQR_line_MHz": 0.158}, "Ca4": {"Vzz_1e21_V_per_m2": -0.73, "asymmetry": 0.18, "isotope": "43Ca", "quadrupole_coupling_size_MHz": 0.718, "highest_NQR_line_MHz": 0.153}, "Ca5": {"Vzz_1e21_V_per_m2": 0.39, "asymmetry": 0.34, "isotope": "43Ca", "quadrupole_coupling_size_MHz": 0.386, "highest_NQR_line_MHz": 0.082}, "Ca6": {"Vzz_1e21_V_per_m2": -1.28, "asymmetry": 0.7, "isotope": "43Ca", "quadrupole_coupling_size_MHz": 1.26, "highest_NQR_line_MHz": 0.256}, "Ca7": {"Vzz_1e21_V_per_m2": 1.0, "asymmetry": 0.75, "isotope": "43Ca", "quadrupole_coupling_size_MHz": 0.982, "highest_NQR_line_MHz": 0.198}, "Ca8": {"Vzz_1e21_V_per_m2": -0.39, "asymmetry": 0.59, "isotope": "43Ca", "quadrupole_coupling_size_MHz": 0.389, "highest_NQR_line_MHz": 0.08}, "Ca9": {"Vzz_1e21_V_per_m2": 1.29, "asymmetry": 0.48, "isotope": "43Ca", "quadrupole_coupling_size_MHz": 1.27, "highest_NQR_line_MHz": 0.267}, "Ca10": {"Vzz_1e21_V_per_m2": 0.68, "asymmetry": 0.44, "isotope": "43Ca", "quadrupole_coupling_size_MHz": 0.672, "highest_NQR_line_MHz": 0.141}, "Mg1": {"Vzz_1e21_V_per_m2": -0.38, "asymmetry": 0.17, "isotope": "25Mg", "quadrupole_coupling_size_MHz": 1.83, "highest_NQR_line_MHz": 0.545}, "Mg2": {"Vzz_1e21_V_per_m2": -0.32, "asymmetry": 0.6, "isotope": "25Mg", "quadrupole_coupling_size_MHz": 1.54, "highest_NQR_line_MHz": 0.435}, "Mg3": {"Vzz_1e21_V_per_m2": -0.16, "asymmetry": 0.09, "isotope": "25Mg", "quadrupole_coupling_size_MHz": 0.752, "highest_NQR_line_MHz": 0.225}, "Mg4": {"Vzz_1e21_V_per_m2": -0.36, "asymmetry": 0.39, "isotope": "25Mg", "quadrupole_coupling_size_MHz": 1.75, "highest_NQR_line_MHz": 0.511}, "Mg5": {"Vzz_1e21_V_per_m2": 0.43, "asymmetry": 0.79, "isotope": "25Mg", "quadrupole_coupling_size_MHz": 2.07, "highest_NQR_line_MHz": 0.567}, "Mg6": {"Vzz_1e21_V_per_m2": 0.29, "asymmetry": 0.57, "isotope": "25Mg", "quadrupole_coupling_size_MHz": 1.4, "highest_NQR_line_MHz": 0.399}, "Mg7": {"Vzz_1e21_V_per_m2": 0.64, "asymmetry": 0.16, "isotope": "25Mg", "quadrupole_coupling_size_MHz": 3.06, "highest_NQR_line_MHz": 0.912}, "Al": {"Vzz_1e21_V_per_m2": 0.95, "asymmetry": 0.96, "Vzz_axis": "along c", "isotope": "27Al", "quadrupole_coupling_size_MHz": 3.37, "highest_NQR_line_MHz": 0.896}}}, "structure": {"cell": {"a": 12.353, "b": 17.068, "c": 10.708, "beta": 123.91}, "sites": [["Ca", "2a", 0, 0, 0], ["Ca", "2a", 0.0132, 0, 0.3518], ["Ca", "2a", 0.2995, 0, 0.0368], ["Ca", "2a", 0.3891, 0, 0.6596], ["Ca", "4b", 0.0314, 0.3076, 0.6544], ["Ca", "4b", 0.0534, 0.3833, 0.3616], ["Ca", "4b", 0.2079, 0.2056, 0.0233], ["Ca", "4b", 0.3303, 0.3225, 0.3472], ["Ca", "4b", 0.3561, 0.3441, 0.7507], ["Ca", "4b", 0.4475, 0.1488, 0.9384], ["Mg", "2a", 0.6533, 0, 0.171], ["Mg", "2a", 0.8391, 0, 0.5409], ["Mg", "4b", 0.0016, 0.1885, 0.1603], ["Mg", "4b", 0.1047, 0.0947, 0.6981], ["Mg", "4b", 0.1915, 0.1872, 0.5156], ["Mg", "4b", 0.2364, 0.4104, 0.9765], ["Mg", "4b", 0.26, 0.0943, 0.3179], ["Al", "2a", 0.6752, 0, 0.6867]], "relaxed_in": "r²SCAN", "starting_structure": "a calculated one from the Alexandria database"}, "ground_state": {"method": "r²SCAN", "program": "dft", "energy_above_hull_meV_per_atom": 63, "magnetic_order": "none"}, "notes_on_the_results": {"notes": ["At Al, a coarser mesh of k-points changes the gradient by 7%.", "By Löwdin's projections, Al's p orbital along the axis of Vzz holds 1.04 electrons, and the two across it 1.09 each on average. These counts move charge from anions to cations, so they compare only between sites with like neighbours, and to about 0.03 electron. In our tests an imbalance of under 0.2 electron followed the gradient poorly.", "At Ca1, Ca2, Ca3, Ca4, Ca5, Ca6, Ca7, Ca8, Ca9, Ca10, Mg1, Mg2, Mg3, Mg4, Mg5, Mg6 and Mg7, a coarser mesh of k-points may change the gradient by up to a quarter, or by 0.04 × 10²¹ V/m² where it is small.", "Where the asymmetry is near 1, Vzz's sign and axis say little."]}, "run_times": {"this_property": ["r²SCAN single point with electric field gradients, 2 runs (29 atoms): 53 s (60 k-points) and 81 s (105 k-points) on 16 vCPUs (Intel Xeon).", "r²SCAN single point (29 atoms, 96 k-points): 1.9 min on 16 vCPUs (Intel Xeon).", "Together these used 65 vCPU-minutes."]}}